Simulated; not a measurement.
{"formula": "BaO2", "space_group": "I4/mmm", "property": "point defect", "of": {"defect": "F on O's site"}, "method": {"name": "r²SCAN supercell at one k-point, searched from several starting structures in PBEsol, corrected for its size, and set against HSE06's band edges", "program": "VASP 6.6.1, with our DFT code for the band edges and the permittivity, and pydefect 0.10.1 for the correction", "known_error": "Twenty donors' levels were 0.15 eV from measured ones on average, but the seven deeper than 0.1 eV were 0.4 off and the worst 1.4, and localised holes were up to 0.8 eV too deep; formation energies were 0.5 eV off for Schottky and Frenkel pairs, nearly all in halides, and a like calculation of neutral oxygen vacancies was 0.8 eV off."}, "notes": ["Charges from +1 to −1 were calculated, in a supercell of 48 atoms whose images lie 10.3 Å apart. There, at one mean-value k-point, away from Γ, VASP relaxed eight defect structures with PBEsol, and then, with r²SCAN, the best at each charge that the defect held. A relaxation stops, often at its first step in the second functional, once it is predicted to gain under 4 meV more in the first or 8 meV in the second, and that gain is counted. One that runs out of steps may have up to 50 meV left. The size correction (after Kumagai and Oba) uses a static permittivity of 13.0 to 14.5 by axis.", "The remaining notes are on the crystal's structure and ground state.", "The gap in r²SCAN is typically 20 to 30% too narrow, by our tests."], "caution": "Some of these results are doubtful; see the notes after them.", "structure": {"cell": {"a": 3.81, "c": 6.858}, "sites": [["Ba", "2a", 0, 0, 0], ["O", "4e", 0, 0, 0.3921]], "relaxed_in": "r²SCAN", "starting_structure": "a measured one from the Crystallography Open Database"}, "values": {"host_band_gap_eV": 3.82, "stable_charges": [0, -1], "further_charges_may_be_stable": true, "transition_levels": [{"charges": "0/-1", "above_valence_band_eV": 1.43, "below_conduction_band_eV": 2.39, "kind": "hole localised at the defect"}], "formation_energy_with_fermi_level_at_valence_band_top_eV": {"0": 1.55, "-1": 2.98}, "formation_energy_with_fermi_level_in_mid_gap_eV": 1.07, "growth_for_these_energies": {"chemical_potentials_from_elements_at_0_K_eV": {"F": -3.89, "O": -0.74}, "in_equilibrium_with": ["solid BaO from the Materials Project", "solid BaF₂ from the Materials Project"]}, "unpaired_electrons": {"0": 1, "-1": 0}, "capture_of_a_carrier": {"charge_before": 0, "captures": "electron", "zero_phonon_line_eV": 2.39, "relaxation_energy_eV": 1.25, "mean_phonon_energy_meV": 85, "huang_rhys_factor": 14.8, "classical_barrier_to_nonradiative_capture_eV": 0.26, "emission_peak_if_radiative_eV": 1.14, "emission_width_at_300_K_eV": 0.8}}, "ground_state": {"method": "r²SCAN", "program": "our DFT code", "energy_above_hull_meV_per_atom": 0, "magnetic_order": "none"}, "notes_on_the_results": {"notes": ["Aligned by the mean electrostatic potential, HSE06's valence-band top lies 0.83 eV below r²SCAN's, and its conduction-band bottom 0.38 eV above r²SCAN's, whose gap is 2.61 eV with the supercell's settings. Unless it is said below, a deep level stays put while those edges move, so its depth changes by that edge's shift.", "At the level (0/−1) the hole is localised on a bonded pair of O that were 1.49 Å apart. Its energy is taken from the orbital that it empties, in the distorted cell with that orbital filled, since r²SCAN would spread it out, and moves with the valence-band top from r²SCAN to HSE06. It isn't known whether the defect can turn positive, since no starting structure put a second hole into the first one's distortion.", "At a charge of −1, it has 4 Ba at 2.47 to 2.72 Å and 4 O at 2.60 to 2.83 Å, where O had 1 O at 1.48 Å, and lies 1.8 Å off the site. At a charge of 0 the defect has the localised hole. It is shared by two O that were already bonded, and hold 49% and 39% of its orbital. Their bond shortens from 1.49 to 1.36 Å. The first O's 5 bonds to Ba, of 2.57 to 3.14 Å, change by between −0.11 and +0.25 Å.", "By these energies the crystal can't form from O₂ at 1000 K and 1 bar (−1.10 eV for O), so the growth that needs the least of that gas is taken, whether or not it is the best.", "At a charge of 0 the defect can capture an electron from the conduction-band bottom, which frees 2.39 eV. The atoms then move, by 3.6 amu^½ Å in mass-weighted distance, and give 1.25 eV to phonons, so the emission peaks at 1.14 eV. Of that relaxation, 0.42 eV is the correction for the cell's size, mostly for the ions' polarisation beyond it. The motion and its forces are only those within the cell. By the forces that set off that motion, the phonons' mean energy is 85 meV, and so the Huang–Rhys factor is 15. That makes the band 0.77 eV wide at half its height in the cold, and 0.80 eV at 300 K. The two states' parabolas cross 0.26 eV up, which is the classical barrier to capture without light. Any error in HSE06's gap passes into these energies. Stiff modes rule the phonons' mean energy, so the Huang–Rhys factor is a lower bound. The electron is taken from its band's edge, though by this method it first traps itself in this crystal, by perhaps 1.59 eV, which would lower the zero-phonon line by as much. In our tests in GaN, this method's emission peaks were 0.15 to 0.9 eV too low.", "By this method a hole also traps itself in the perfect crystal, by 0.93 eV, so no more than the rest of its depth binds it to the defect.", "With the Fermi level less than 0.84 eV below the conduction-band bottom its energy is below zero, so it would form until it had pushed the Fermi level back.", "Only the nearest neighbours are listed, so longer bonds may be left out. HSE06 often makes so wide a gap too narrow, by a few tenths of an eV or, in the widest, by over 2 eV, so levels may lie further from one edge or both than is given, and one just inside the true gap may be missed. The edges' error also passes into the formation energies of charged states, and of those with a shallow or localised carrier.", "The remaining notes are on the crystal's structure and ground state.", "Learned potentials relaxed some other structures of this formula and put them higher, and DFT didn't calculate them, so one may still be lower."]}, "run_times": {"this_property": ["Our DFT code, r²SCAN single point (3 atoms, 200 k-points): 3 s on 4 vCPUs (Intel Xeon).", "Our DFT code, HSE06 single point with band energies (3 atoms, 6×6×6 k-mesh, bands at 1 k-point): 5 s on 16 vCPUs (AMD EPYC).", "Our DFT code, r²SCAN single point with band energies (3 atoms, 432 k-points, bands at 4 k-points): 2 s on 4 vCPUs (AMD EPYC).", "Our DFT code, r²SCAN DFPT Γ-point phonons, permittivity and Born charges with their ground state (3 atoms, 7×7×7 k-mesh, 7×7×7 k-mesh for the density and further k-points of its own for the field's response): 7 s on 4 vCPUs (AMD EPYC).", "pydefect, finite-size charge corrections, 19 runs: 2 to 3 s each on 4 vCPUs (AMD EPYC), summing to 47 s.", "Its runs, timed or not, include those on the perfect crystal, and any on an element, but not those behind its hull of competing phases."]}}